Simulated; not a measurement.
{"formula": "ScMg5Pt6", "space_group": "Cmmm", "property": "Bader charges", "method": {"name": "r²SCAN, with Bader's analysis of the density", "program": "our DFT code", "known_error": "In our tests on over 100 crystals, our DFT code's and VASP's mean charges of an element differed by 0.01 e in the median, and by about 0.3 e at most, in perchlorates, where our DFT code's match a calculation with all the electrons."}, "notes": ["A Bader charge is not an oxidation state: in a salt it's usually smaller, and in an alloy it also counts how the atoms share the space.", "Our own script averages the atoms' charges, and gives any maximum of the density on a bond between two like atoms of a non-metal or metalloid to those atoms.", "Electrons between the atoms, as in an electride, count as an atom's unless the density has a maximum there.", "The values leave out spin–orbit coupling."], "structure": {"cell": {"a": 4.238, "b": 12.709, "c": 7.043}, "sites": [["Sc", "2a", 0, 0, 0], ["Mg", "2d", 0, 0, 0.5], ["Mg", "4i", 0, 0.3297, 0], ["Mg", "4j", 0, 0.3345, 0.5], ["Pt", "4l", 0, 0.5, 0.2491], ["Pt", "8n", 0, 0.1672, 0.2523]], "relaxed_in": "r²SCAN", "starting_structure": "a calculated one from the Alexandria database"}, "values": {"mean_charges_e": {"Sc": 1.68, "Mg": 1.62, "Pt": -1.63}, "mean_basin_volumes_Å3": {"Sc": 9.5, "Mg": 5.2, "Pt": 25.7}}, "ground_state": {"method": "r²SCAN", "program": "our DFT code", "energy_above_hull_meV_per_atom": 0, "magnetic_order": "none"}, "run_times": {"this_property": ["Our DFT code, r²SCAN single point with Bader charges (12 atoms, 480 k-points): 13 s on 16 vCPUs (AMD EPYC)."]}}